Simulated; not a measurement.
{"formula": "AcSc(BO3)2", "space_group": "R-3", "property": "relaxed structure and formation energy", "method": {"name": "r²SCAN", "program": "dft", "known_error": "On oxides and halides in our tests, it missed measured formation enthalpies by 0.07 eV per atom and volumes by 1% on average."}, "notes": ["A learned potential took the relaxation's first steps, and DFT finished it. No distortion of lower symmetry was looked for, except any that an order of spins or orbitals brings, so the crystal may be unstable against one.", "The values with spin–orbit coupling rest on a further run, with no atom moved. All the others leave it out.", "The hull is built from a list of measured and predicted phases of these elements, in the same method. Most of those were relaxed by a learned potential and then loosely by DFT, which in a few left the potential's cell as it was.", "In our tests the cohesive energies of 22 transition metals missed by 0.4 eV per atom on average, and a compound carries its elements' errors in proportion.", "Our list of phases has no other structure of this formula, so none was compared.", "Actinium has no stable isotope, so this crystal is radioactive.", "The gap in r²SCAN is typically 20 to 30% too narrow, by our tests."], "values": {"formation_energy_eV_per_atom": -3.312, "energy_above_hull_meV_per_atom": 9, "cohesive_energy_eV_per_atom": 7.01, "band_gap_eV": 5.46, "gap_is_direct": false, "least_direct_gap_eV": 5.51, "density_g_per_cm3": 5.27, "volume_Å3_per_atom": 12.28, "magnetic_order": "none", "formation_energy_with_spin_orbit_eV_per_atom": -3.31, "band_gap_with_spin_orbit_eV": 5.44, "least_direct_gap_with_spin_orbit_eV": 5.49, "dimensions_of_bonding": 3, "is_polar": false, "nearest_neighbours_Å": {"B–O": 1.37, "Sc–O": 2.1, "Ac–O": 2.57}, "neighbours": {"Sc": "6 O at 2.10 Å [ScO₆ octahedron]", "Ac": "6 O at 2.57 Å [AcO₆ octahedron; 6 more O at 3.34 Å]", "B": "3 O at 1.37 Å", "O": "1 B at 1.37 Å, 1 Sc at 2.10 Å (B–O–Sc 130°) and 1 Ac at 2.57 Å"}, "lowest_mixture_of_other_formulas": [{"formula": "AcSc3(BO3)4", "space_group": "R32", "share_of_atoms": 0.667, "formation_energy_eV_per_atom": -3.299, "structure_is_by_analogy": true}, {"formula": "AcBO3", "space_group": "Pnma", "share_of_atoms": 0.333, "formation_energy_eV_per_atom": -3.366, "structure_is_by_analogy": true}], "energy_above_that_mixture_meV_per_atom": 9}, "structure": {"cell": {"a": 5.047, "c": 16.703}, "sites": [["Sc", "3a", 0, 0, 0], ["Ac", "3b", 0, 0, 0.5], ["B", "6c", 0, 0, 0.2598], ["O", "18f", 0.036, 0.4295, 0.4093]], "relaxed_in": "r²SCAN", "before_relaxation": {"source": "a calculated one from the Alexandria database", "space_group": "R-3", "cell": {"a": 5.073, "c": 16.889}, "sites": [["Sc", "3a", 0, 0, 0], ["Ac", "3b", 0, 0, 0.5], ["B", "6c", 0, 0, 0.2599], ["O", "18f", 0.0367, 0.4257, 0.4093]]}}, "notes_on_the_results": {"notes": ["Through its 6 O, Sc shares corners with 6 Ac and 6 B. Through its 6 O, Ac shares corners with 6 Sc and 6 B. Through its 3 O, B shares corners with 3 Sc and 3 Ac.", "The formation energy is relative to hcp Sc (ferromagnetic in r²SCAN, unlike the real metal; the moments lower that metal by about 40 meV per Sc atom), fcc Ac, α-rhombohedral B and O₂ molecules.", "The relaxed crystal is itself among the listed phases, one built by analogy with a form of TmScB₂O₆.", "No moments survive from a start with parallel spins.", "The band gap is indirect, from Γ to the zone-boundary point k = (0, 0.5, 1). The least direct gap lies at the zone-boundary point k = (0, 0.5, 1). Here k is in the reciprocal axes of the conventional cell."]}, "run_times": {"relaxation_and_ground_state": ["The learned potential PET-MAD, first guess at the structure, which DFT may not use (10 atoms): 17 s on 4 vCPUs (Intel Xeon).", "r²SCAN single point, 3 runs (10 atoms): from 4 s (4×4×4 k-mesh) to 13 s (320 k-points) on 4 vCPUs, summing to 29 s.", "r²SCAN relaxation (10 atoms, 81 k-points, 9 steps): 28 s on 4 vCPUs (AMD EPYC).", "r²SCAN single point with band energies, 2 runs (10 atoms, 81 k-points): 4 s (bands at 10 k-points) and 18 s (bands at 90 k-points) on 4 vCPUs.", "r²SCAN+SOC single point with band energies (10 atoms, 4×4×4 k-mesh, bands at 10 k-points): 23 s on 4 vCPUs (AMD EPYC).", "Together these used 7.9 vCPU-minutes."]}}